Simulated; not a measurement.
{"formula": "ScFePd4Ga2", "space_group": "P4/mmm", "property": "orbital make-up of the electronic states", "method": {"name": "r²SCAN, with Löwdin's projections of the states", "program": "our DFT code", "known_error": "In our tests on 61 crystals, our DFT code and VASP agreed within 0.05 eV on a centre and 1 point on a share nine times in ten, but another choice of orbitals often changes a share by 10 to 60% of itself, and typically moves a centre by 0.1 eV, or by 0.3 for an early metal's d and 0.7 for a metal's p."}, "notes": ["Our DFT code projects the states on free atoms' orbitals, made orthogonal by Löwdin's method, and our own script averages over energy, so counts and shares are approximate.", "A shell's centre is the mean energy of the middle 80% of its filled states, over all its element's atoms, and its marks are the means around their 10% and 90% points. Its count includes its share of the bonds, so a formally empty shell has one too.", "Energies are from the Fermi level, and states are counted down to −12 eV, or −17 for Sc 3d, Ga 4s and Ga 4p. A shell may have gaps between its marks, so its centre is a mean and needn't be a level. Weight in a distant band can pull a mark far out, and the centre too.", "Densities of states are of both spins, and are converged to about 5%, except beside narrow peaks and in dips. Those at the Fermi level are averaged over about 0.1 eV, so beside a steep edge they take in its tail.", "The rest of the states lies in shells that aren't named, such as most elements' outer s, or in no orbital, as between the atoms. Most metals' empty p shells aren't projected on, so their neighbours' counts and shares take in part of that weight.", "The d shell of Sc is wide enough to take in part of the neighbours' states, so its weight in the filled states and at the Fermi level can be too high.", "The remaining notes are on the crystal's structure and ground state.", "r²SCAN puts the magnetic metals Cr, Fe and Co too low in energy beside many of their compounds, so one that has been made can seem unstable, most of all where that element is among its competing phases.", "r²SCAN can give a metal moments that are too large, or that the real one lacks, and can choose the wrong order."], "values": {"filled_shells": {"Sc 3d": {"electrons_per_atom": 1.7, "centre_eV": -3.03, "lower_mark_eV": -6.1, "upper_mark_eV": -0.4}, "Fe 3d": {"electrons_per_atom": 6.5, "centre_eV": -3.41, "lower_mark_eV": -5.2, "upper_mark_eV": -0.7}, "Pd 4d": {"electrons_per_atom": 9.3, "centre_eV": -3.67, "lower_mark_eV": -5.2, "upper_mark_eV": -2.1}, "Ga 4s": {"electrons_per_atom": 1.2, "centre_eV": -7.2, "lower_mark_eV": -8.9, "upper_mark_eV": -2.2}, "Ga 4p": {"electrons_per_atom": 2.5, "centre_eV": -3.46, "lower_mark_eV": -6.0, "upper_mark_eV": -0.5}}, "states_at_the_fermi_level_per_eV_per_atom": 0.52, "mean_states_per_eV_per_atom_in_ranges_from_the_fermi_level": {"−1.5 to 0 eV": 0.45, "−0.3 to 0 eV": 0.56, "0 to 0.3 eV": 0.42, "0 to 1.5 eV": 0.59}, "shares_at_the_fermi_level_percent": {"Fe 3d": 27, "Pd 4d": 26, "Ga 4p": 22, "Sc 3d": 12, "Ga 4s": 2, "the rest": 10}, "states_at_the_fermi_level_per_eV_per_atom_of_its_element": {"Sc 3d": 0.51, "Fe 3d": 1.15, "Pd 4d": 0.28, "Ga 4s": 0.046, "Ga 4p": 0.45}}, "structure": {"cell": {"a": 4.35, "c": 6.342}, "sites": [["Sc", "1a", 0, 0, 0], ["Fe", "1d", 0.5, 0.5, 0.5], ["Pd", "4i", 0, 0.5, 0.2632], ["Ga", "1b", 0, 0, 0.5], ["Ga", "1c", 0.5, 0.5, 0]], "relaxed_in": "r²SCAN", "starting_structure": "a calculated one from the Open Quantum Materials Database"}, "ground_state": {"method": "r²SCAN", "program": "our DFT code", "energy_above_hull_meV_per_atom": 74, "magnetic_order": "antiferromagnetic"}, "notes_on_the_results": {"notes": ["Within 1.5 eV of the Fermi level the density of states, per eV and atom and averaged over about 0.1 eV, is highest (0.86) at +0.75 eV. Within 1.5 eV of the Fermi level it is lowest (0.21) at −1.35 eV."]}, "run_times": {"this_property": ["Our DFT code, r²SCAN single point with density of states (16 atoms, 192 k-points, 1,350-point k-mesh for the density of states, spin-polarised): 28 s on 16 vCPUs (AMD EPYC)."]}}